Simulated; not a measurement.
{"title": "On bare monoclinic HfO₂(-111), one Hf atom takes 2 OiPr", "sort": "removal by an acid", "process": "A model of a step in thermal atomic layer etching. Materials and reagents are varied systematically, so this pair needn't be a known or workable etch.", "surface": "bare monoclinic HfO₂(-111). The reacting atom is one of the top Hf atoms, chosen for its low coordination. It starts with 6 O as neighbours.", "notation": "Each energy is that of its equation's right side less the left, so it's negative where energy is released. What isn't in square brackets is a gas. OiPr is isopropoxide.", "series": [{"series": "On oxides, a metal atom takes 2 OiPr", "what_changes": "the surface", "here": "bare monoclinic HfO₂(-111)"}, {"series": "On bare monoclinic HfO₂(-111), one Hf atom takes 2 of an anionic ligand", "what_changes": "the ligand", "here": "OiPr"}, {"series": "On bare monoclinic HfO₂(-111), one Hf atom takes one OiPr after another", "what_changes": "their number", "here": 2}], "method": {"slab": "The slab was cut from the bulk crystal, with 3 trilayers, of which the lowest is held. Its back is bare and relaxed. For this record DFT relaxed all but the 36 held atoms of the slab's 108 (Hf₃₆O₇₂), in a periodic cell of 11.87 by 12.09 Å at 114° (1.31 nm²) that is 27.5 Å high.", "dft": "Plane-wave PAW DFT in our DFT code, with a cutoff of 570 eV (around which the plane waves fade out), the Γ point alone, Gaussian smearing of 0.02 eV and a dipole correction. Each gas is one molecule in a box, at the same cutoff. Structures were converged on r²SCAN+rVV10's own forces, to 0.03 eV/Å unless a doubt says otherwise, by our optimiser, in which a learned potential only chooses the next point. Each energy is then a single point with a search for lower electronic states, magnetic ones included. The values in HSE06-D3(BJ), rev-vdW-DF2, RPBE and ωB97M-V are such single points on r²SCAN+rVV10's structures, and not those methods' own minima or saddles. RPBE has no dispersion term, so can put a state that dispersion binds, as it does a large adsorbed molecule, far too high.", "search": "Each changed surface was searched with the potential PET-MAD-S 1.6, learned from r²SCAN without spin, with D3(BJ) added, in 432 to 624 relaxations from random starts, short hot dynamics, ligands placed anew, hops of anions and hops of protons. Only forms in which every ligand is whole and bonded to the reacting atom, and no other metal atom has moved by over 1.6 Å, were counted. Those counts include a deeper search, from new starts and with more moves of anions, for the surface with 1 OiPr on its Hf atom and 1 H on its O atoms and the surface with 2 OiPr on its Hf atom and 2 H on its O atoms. Molecules' shapes and spins were searched with the learned potential OrbMol-v2. DFT relaxed the lowest one or few of each, and its own lowest is given. A lower form may exist."}, "known_errors": ["This sort missed our check against whether acetylacetone etches oxide powders continuously, a little or not at all, which tests only an order. Over 9 cases, the energy of an atom's whole removal from one flat face in r²SCAN+rVV10 put 7 of 20 like pairs (35%) in the measured order, where the mark was 75% and chance gives 50%. So these energies alone don't tell which oxides an acid etches. No other acid was tested. Split afterwards, 4 of 6 pairs of one valence were right, but only 3 of the other 14. The likely reason is that these energies lack the entropy of the gas that is used up, and so favour a metal that takes more ligands.", "A search with twice the effort and another seed led DFT to a form of one of the changed surfaces over 0.1 eV lower in 11 of 46 repeated cases (by up to 1.33 eV). Those repeats were made without any deeper search. On halides, slabs with 1.5 to 2.1 times the atoms changed 12 cases' energies by 0.076 eV on average (2.1% of their mean size), and by at most 0.22. VASP, on the same structures and where it found the same total moments, changed 26 cases' energies by 0.035 eV on average (1.3% of their mean size), and by at most 0.18. A finer k-mesh changed 24 cases' energies by 0.007 eV on average (0.2% of their mean size), and by at most 0.08.", "With two or more ligands on the atom, one search alone can miss a far lower form. ", "Molecules and crystals passed our check of the changes between like cases, against measured or tabulated enthalpies, which include the vibrations that these energies lack. r²SCAN+rVV10's mean errors, with their shares of the enthalpies' mean size, were 0.17 eV (5%) for 19 sublimations of halides, 0.10 eV (9%) for 13 gaseous dimers and adducts, 0.31 eV (33%) for 9 gas reactions that each exchange two to four F for Cl (half of it from InF₃ alone) and 0.33 eV (35%) for 4 reactions that form gaseous acetylacetonates. In the first two groups its values mostly lie above the enthalpies. On r²SCAN+rVV10's structures the four shares were 4, 8, 50 and 52% in HSE06-D3(BJ); 11, 10, 39 and 46% in rev-vdW-DF2; 43, 42, 41 and 53% in RPBE; 4, 5, 35 and 24% in ωB97M-V.", "Energies are electronic ones, extrapolated to no smearing, with no zero-point, thermal or entropy terms and no spin–orbit coupling. They hold for this slab and coverage, and the slab's size wasn't varied for this case.", "These are differences between minima. No barrier was calculated, nor any decomposition of the ligands, and each gas is the one written molecule, though some would condense or form larger ones."], "values": [{"quantity": "energy to take up the last ligand from its acid", "definition": "[the surface with 1 OiPr on its Hf atom and 1 H on its O atoms] + iPrOH → [the surface with 2 OiPr on its Hf atom and 2 H on its O atoms]", "eV": {"r²SCAN+rVV10": -1.77, "HSE06-D3(BJ)": -1.75, "rev-vdW-DF2": -1.48, "RPBE": -0.25, "ωB97M-V": -1.9}, "agreement": "The 4 methods with dispersion agree on the sign, and span 0.42 eV, or 24% of r²SCAN+rVV10's value. RPBE, without dispersion, has the same sign as r²SCAN+rVV10."}], "notes": ["With 1 OiPr, a ligand is mainly bonded to a neighbouring Hf atom.", "With 2 OiPr, 1 of the surface's own O has changed site. That state's energy includes this, on which the methods can differ much.", "With 2 OiPr, a ligand is mainly bonded to a neighbouring Hf atom."], "states": {"about": "All of these are r²SCAN+rVV10's, unless a key names another method. An atom's number is its place in the cell, and a bonded neighbour is any atom within about 1.3 times the sum of the covalent radii. A slab's gap and edges are those of the whole thin slab at its k-points, surface states and underside included, so they aren't the material's own. The dipole is the whole cell's, and is positive where its positive end is on top. Numbers differ from state to state. Positions are those of the reacting atom, its ligands and their bonded neighbours, or of the atoms around a vacancy, with the vacuum along +z.", "each": [{"state": "the starting surface", "formula": "Hf₃₆O₇₂", "bonded_neighbours_Å": {"Hf99": "O106 1.97, O75 1.99, O96 2.11, O78 2.24, O102 2.26, O105 2.26"}, "bonds_that_tie_it_to_the_surface_Å": {"Hf99": [1.97, 1.99, 2.11, 2.24, 2.26, 2.26]}, "bader_charges_e": {"Hf99": 2.69}, "gap_eV": {"r²SCAN+rVV10": 4.56, "HSE06-D3(BJ)": 5.67}, "band_edges_from_the_vacuum_eV": {"r²SCAN+rVV10": {"highest_filled": -6.86, "lowest_empty": -2.3}, "HSE06-D3(BJ)": {"highest_filled": -7.54, "lowest_empty": -1.87}}, "dipole_e_Å": 0.0, "positions_Å": "O75 -0.26 2.71 12.28; O78 -3.05 3.57 12.62; O96 0.09 5.15 13.83; Hf99 -1.19 3.47 13.87; O102 -2.40 1.60 14.22; O105 -2.34 5.36 14.33; O106 0.33 2.60 14.77"}, {"state": "the surface with 1 OiPr on its Hf atom and 1 H on its O atoms", "formula": "Hf₃₆C₃H₈O₇₃", "other_starts_relaxed_by_dft_lie_higher_by_eV": [0.03, 0.39], "bonded_neighbours_Å": {"Hf99": "O75 2.04, O78 2.08, O96 2.16, O106 2.17, O105 2.18, O102 2.20, O109 2.62", "H120": "O106 0.96"}, "bonds_that_tie_it_to_the_surface_Å": {"Hf99": [2.04, 2.08, 2.16, 2.17, 2.18, 2.2]}, "ligands'_bonds_to_metal_atoms_Å": ["OiPr: O109–Hf84 2.55, O109–Hf89 2.13, O109–Hf99 2.62"], "rise_from_its_starting_place_Å": 0.0, "bader_charges_e": {"Hf99": 2.74, "O109": -1.26, "sum over the ligands": -0.7}, "gap_eV": {"r²SCAN+rVV10": 4.52, "HSE06-D3(BJ)": 5.6}, "dipole_e_Å": 0.4}, {"state": "the surface with 2 OiPr on its Hf atom and 2 H on its O atoms", "formula": "Hf₃₆C₆H₁₆O₇₄", "other_starts_relaxed_by_dft_lie_higher_by_eV": [0.58, 0.8, 0.91, 0.94], "bonded_neighbours_Å": {"Hf99": "O75 2.00, O78 2.11, O110 2.16, O102 2.17, O105 2.19, O106 2.19", "H109": "O96 0.96", "H121": "O108 0.96"}, "bonds_that_tie_it_to_the_surface_Å": {"Hf99": [2.0, 2.11, 2.17, 2.19, 2.19]}, "ligands'_bonds_to_metal_atoms_Å": ["OiPr: O110–Hf82 2.16, O110–Hf99 2.16", "OiPr: O122–Hf89 2.08, O122–Hf99 2.79"], "rise_from_its_starting_place_Å": 0.01, "bader_charges_e": {"Hf99": 2.74, "O110": -1.26, "O122": -1.26, "sum over the ligands": -1.41}, "gap_eV": {"r²SCAN+rVV10": 4.32, "HSE06-D3(BJ)": 5.39}, "band_edges_from_the_vacuum_eV": {"r²SCAN+rVV10": {"highest_filled": -5.69, "lowest_empty": -1.37}, "HSE06-D3(BJ)": {"highest_filled": -6.42, "lowest_empty": -1.03}}, "dipole_e_Å": 0.72, "positions_Å": "O75 -0.22 2.77 12.35; O78 -2.95 3.60 12.59; Hf82 1.53 1.74 13.22; Hf89 -4.20 2.07 13.44; O96 2.89 6.80 15.17; Hf99 -1.28 3.52 13.88; O102 -2.14 1.54 14.07; O105 -2.30 5.42 14.26; O106 0.14 5.20 13.95; O108 -5.25 6.20 14.89; H109 2.43 7.53 15.59; O110 0.42 2.61 14.85; C111 0.83 2.84 16.20; C112 -0.23 3.69 16.89; C113 1.02 1.50 16.91; H114 1.78 3.38 16.19; H115 0.02 3.87 17.93; H116 -1.20 3.18 16.86; H117 -0.32 4.66 16.39; H118 0.08 0.95 16.92; H119 1.35 1.66 17.94; H120 1.77 0.91 16.39; H121 -4.74 6.70 15.53; O122 -3.79 3.28 15.08; C123 -4.18 3.16 16.44; C124 -3.82 1.78 16.97; C125 -5.68 3.42 16.61; H126 -3.64 3.92 17.01; H127 -4.38 1.00 16.43; H128 -2.75 1.57 16.84; H129 -4.07 1.69 18.03; H130 -6.25 2.59 16.17; H131 -5.94 3.46 17.67; H132 -5.96 4.36 16.14"}, {"state": "iPrOH", "formula": "C₃H₈O", "bonded_neighbours_Å": {"H1": "O2 0.96"}, "bader_charges_e": {"H1": 0.55, "O2": -1.11}}]}, "run_times": ["r²SCAN+rVV10 relaxation in our DFT code, with the learned potential PET-MAD choosing the steps, 11 runs (108 to 132 atoms): 40 to 334 s each on 16 vCPUs (AMD EPYC, Intel Xeon).", "r²SCAN+rVV10 single point in our DFT code, with a search for lower electronic states, 11 runs (108 to 132 atoms): 88 to 443 s each on 16 vCPUs (AMD EPYC, Intel Xeon).", "search for low forms with the learned potential PET-MAD and D3(BJ), 5 runs (111 to 132 atoms): 1,332 to 5,909 s each on 16 vCPUs (AMD EPYC, Intel Xeon).", "search for low forms with the learned potential PET-MAD and D3(BJ), 2 runs (108 to 111 atoms): 1,807 to 2,414 s each on 32 vCPUs (AMD EPYC).", "rev-vdW-DF2 single point in our DFT code, with a search for lower electronic states, 3 runs (108 to 132 atoms): 42 to 192 s each on 16 vCPUs (AMD EPYC, Intel Xeon).", "RPBE single point in our DFT code, with a search for lower electronic states, 3 runs (108 to 132 atoms): 43 to 371 s each on 16 vCPUs (AMD EPYC, Intel Xeon).", "HSE06-D3(BJ) single point in our DFT code, with a search for lower electronic states (108 atoms): 19 s on one H200.", "ωB97M-V single point in our DFT code, with a search for lower electronic states (108 atoms): 45 s on one H200.", "HSE06-D3(BJ) single point in our DFT code, with a search for lower electronic states, 2 runs (120 to 132 atoms): 503 to 547 s each on 16 vCPUs (AMD EPYC).", "ωB97M-V single point in our DFT code, with a search for lower electronic states, 2 runs (120 to 132 atoms): 1,890 to 1,950 s each on 16 vCPUs (AMD EPYC).", "search for a molecule's low forms with the learned potential OrbMol-v2 (12 atoms): 19 s on 8 vCPUs (AMD EPYC).", "r²SCAN+rVV10 relaxation of a molecule in our DFT code, with the learned potential OrbMol-v2 choosing the steps (12 atoms): 18 s on 16 vCPUs (AMD EPYC).", "r²SCAN+rVV10 single point of a molecule in our DFT code, with a search for lower electronic states (12 atoms): 40 s on 8 vCPUs (AMD EPYC).", "rev-vdW-DF2 single point of a molecule in our DFT code, with a search for lower electronic states (12 atoms): 24 s on 8 vCPUs (AMD EPYC).", "RPBE single point of a molecule in our DFT code, with a search for lower electronic states (12 atoms): 14 s on 8 vCPUs (AMD EPYC).", "HSE06-D3(BJ) single point of a molecule in our DFT code, with a search for lower electronic states (12 atoms): 32 s on 8 vCPUs (AMD EPYC).", "a run of our DFT code that needed more memory (12 atoms): 41 s on 8 vCPUs (AMD EPYC).", "ωB97M-V single point of a molecule in our DFT code, with a search for lower electronic states (12 atoms): 16 s on one H200."]}